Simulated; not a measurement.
{"formula": "Rb2ScNp3O12", "space_group": "C2/m", "property": "relaxed structure and formation energy", "method": {"name": "r²SCAN+U (U = 1 eV on Np)", "program": "dft", "known_error": "On 18 oxides and halides of Np and Pu in our tests, each left out of the fit of its elements' energies, it missed measured formation enthalpies by 0.04 eV per atom on average, but, partly against estimated enthalpies, it put some halides 0.05 to 0.27 too low."}, "notes": ["A learned potential took the relaxation's first steps, and DFT finished it. No distortion of lower symmetry was looked for, except any that an order of spins or orbitals brings, so the crystal may be unstable against one.", "The values with spin–orbit coupling rest on a further run, with no atom moved and the spins started along c. All the others leave it out.", "The hull is built from a list of measured and predicted phases of these elements, in the same method. Most of those were relaxed by a learned potential and then loosely by DFT, which in a few left the potential's cell as it was.", "The energies of the metals with a U, and of O₂, F₂ and Cl₂, each have a shift that is fitted to measured formation enthalpies.", "A label such as Np1 counts that element's sites, in the structure's order.", "The formation energy is relative to bcc Rb, hcp Sc (ferromagnetic in r²SCAN, unlike the real metal; the moments lower that metal by about 40 meV per Sc atom), Np's fitted energy and O₂'s fitted energy.", "Our list of phases has no other structure of this formula, so none was compared.", "The moments on neptunium are the spins alone, without the orbital moment, which opposes the spin and is usually as large or larger. The real moments on neptunium, and their order, may be quite different, or they may vanish.", "Neptunium has no stable isotope, so this crystal is radioactive.", "The formation energy isn't corrected for spin–orbit coupling.", "In our tests on NpO₂ and PuO₂, the gap in r²SCAN+U was 0.9 to 1.4 eV too narrow (against the measured gaps in McCleskey et al., J. Appl. Phys. 113, 013515, 2013).", "With spin–orbit coupling a gap in r²SCAN+U is usually too narrow, so it needn't be nearer the real one than the gap without.", "r²SCAN+U can choose the wrong magnetic order, or give one to a crystal that really has none.", "With a U, an order of the f orbitals can distort a crystal far more than it really does."], "caution": "Some of these results are doubtful; see the notes after them.", "structure": {"cell": {"a": 12.775, "b": 7.831, "c": 7.558, "beta": 121.85}, "sites": [["Rb", "4i", 0.3832, 0, 0.6498], ["Sc", "2a", 0, 0, 0], ["Np", "2c", 0, 0, 0.5], ["Np", "4e", 0.25, 0.25, 0], ["O", "4i", 0.0618, 0, 0.3177], ["O", "4i", 0.3219, 0, 0.0673], ["O", "8j", 0.1242, 0.1878, 0.6742], ["O", "8j", 0.1279, 0.1929, 0.0641]], "relaxed_in": "r²SCAN+U (U = 1 eV on Np)", "before_relaxation": {"source": "a calculated one from the Alexandria database", "space_group": "R-3m", "cell": {"a": 7.904, "c": 18.22}, "sites": [["Rb", "6c", 0, 0, 0.3738], ["Sc", "3a", 0, 0, 0], ["Np", "9d", 0.5, 0, 0.5], ["O", "18h", 0.1285, 0.8715, 0.1903], ["O", "18h", 0.1284, 0.8716, 0.9358]]}}, "values": {"formation_energy_eV_per_atom": -2.846, "energy_above_hull_meV_per_atom": 55, "band_gap_eV": 1.51, "gap_is_direct": true, "least_direct_gap_eV": 1.51, "density_g_per_cm3": 5.79, "volume_Å3_per_atom": 17.84, "magnetic_order": "antiferromagnetic", "kind_of_order_is_decided_in_this_method": true, "net_moment_μB_per_formula_unit": 0.0, "band_gap_with_spin_orbit_eV": 1.09, "dimensions_of_bonding": 3, "is_polar": false, "nearest_neighbours_Å": {"Np–O": 1.91, "Sc–O": 2.09, "Rb–O": 3.2}, "neighbours": {"Rb": "9 O at 3.20 to 3.71 Å [6 more O at 3.86 to 3.96 Å]", "Sc": "6 O at 2.09 Å [ScO₆ octahedron]", "Np1": "6 O (2 at 1.92 and 4 at 2.05 Å) [NpO₆ octahedron]", "Np2": "6 O (2 at 1.91, 2 at 2.11 and 2 at 2.17 Å) [NpO₆ octahedron, uneven bonds]", "O1 and O4": "1 Np at 1.91 to 1.92 Å, 1 Sc at 2.09 Å and 1 Rb at 3.29 to 3.50 Å", "O2": "2 Np at 2.11 Å (137° apart) and 2 Rb at 3.20 and 3.63 Å", "O3": "2 Np at 2.05 and 2.17 Å (138° apart) and 2 Rb at 3.43 and 3.71 Å"}, "shortest_distances_of_other_pairs_Å": {"Sc–Np": 3.75, "Np–Np": 3.92}, "lowest_mixture_of_other_formulas": [{"formula": "Rb2Np2O7", "space_group": "Imma", "share_of_atoms": 0.611, "formation_energy_eV_per_atom": -2.801, "structure_is_by_analogy": true}, {"formula": "Sc2NpO6", "space_group": "P4_2/mnm", "share_of_atoms": 0.25, "formation_energy_eV_per_atom": -3.494, "structure_is_from": "Alexandria"}, {"formula": "NpO3", "space_group": "I4/mcm", "share_of_atoms": 0.111, "formation_energy_eV_per_atom": -2.846, "structure_is_by_analogy": true}, {"formula": "O2", "share_of_atoms": 0.028}], "energy_above_that_mixture_meV_per_atom": 55}, "notes_on_the_results": {"notes": ["The crystal's relaxation began in space group R-3m with 18 atoms in the primitive cell, and didn't keep that symmetry.", "Through its 6 O, Sc shares corners with 6 Np. Through its 6 O, each Np shares corners with 2 Sc and 4 Np (Np–O–Np 137 to 138°). That count leaves out Rb.", "Occupations of the f shells' natural orbitals, out of 1 for each spin, with U = 1 eV on Np: Np2, majority 1.00, 0.49, 0.32, 0.27, 0.15 × 2, 0.10 and minority 0.40, 0.23, 0.20, 0.14, 0.13, 0.10, 0.00; Np1, 0.47, 0.35, 0.34, 0.22, 0.21, 0.20, 0.00 in both spins. These 5f orbitals are found without spin–orbit coupling, which would mix them, so the real states are combinations of them.", "The electrons with a U may settle in several states, and this is the lowest that a search found in this cell. The orbitals with a U have less symmetry than the starting structure, and the atoms were free to follow.", "The band gap is direct, at Γ. The conduction bands are as low at the zone-boundary point k = (1, 0, −0.5), to within 0.01 eV. Here k is in the reciprocal axes of the conventional cell."]}, "run_times": {"relaxation_and_ground_state": ["The learned potential PET-OMat, first guess at the structure, which DFT may not use (18 atoms): 9 s on 4 vCPUs (AMD EPYC).", "r²SCAN+U single point, 10 runs (18 atoms): from 52 s (3×3×3 k-mesh, spin-polarised) to 2.0 min (36 k-points, spin-polarised, light settings) on 4 vCPUs (Intel Xeon), summing to 12 min.", "r²SCAN+U single point, 11 runs (spin-polarised): from 19 s (18 atoms, 3×3×3 k-mesh, light settings) to 2.4 min (18 atoms, 5×5×5 k-mesh) on 16 vCPUs (Intel Xeon), summing to 9.6 min.", "r²SCAN+U search for the lowest filling of the orbitals, 3 runs (18 atoms, 2×2×2 k-mesh, spin-polarised, light settings): 79 s to 7.5 min each on 4 vCPUs (Intel Xeon), summing to 16 min.", "r²SCAN+U relaxation, 2 runs (18 atoms, spin-polarised): 2.0 min (3×3×3 k-mesh, 7 steps) and 4.9 min (4×4×4 k-mesh, 8 steps) on 16 vCPUs (Intel Xeon).", "r²SCAN+U single point with band energies, 3 runs (18 atoms, spin-polarised): from 33 s (24 k-points, bands at 15 k-points) to 2.4 min (5×5×5 k-mesh, bands at 125 k-points) on 16 vCPUs (Intel Xeon), summing to 4.4 min.", "r²SCAN+U+SOC single point with band energies, 2 runs (18 atoms, 24 k-points): 3.0 min (bands at 15 k-points) and 20 min (with a search for the band edges over many further k-points) on 16 vCPUs (Intel Xeon).", "Together these used 14 vCPU-hours."]}}